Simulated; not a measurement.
{"formula": "Na4NiRuO6", "space_group": "C2", "property": "magnetic ground state among collinear orders", "method": {"name": "r²SCAN+U (U = 2.4 eV on Ni)", "program": "dft", "known_error": "On oxides and halides with a U in our tests, it told rightly whether a magnet has a net moment or is an antiferromagnet in 158 of 184, missed measured ordered moments by 0.3 μB on average, and gave an order to 10 of 11 that really have none. Its competing phases and elements may have used any of our builds. Put on one zero, their energies agreed within 0.13 meV per atom in nine of ten, but about one magnetic run in fifty ended in another state."}, "notes": ["The moments are spins alone, and a site's is that within a sphere whose radius is about 0.4 of its atom's shortest bond. That holds only a third to three quarters of a 4d or 5d ion's spin.", "A label such as O1 counts that element's sites, in the structure's order."], "caution": "Some of these results are doubtful; see the notes after them.", "structure": {"cell": {"a": 5.37, "b": 9.128, "c": 5.62, "beta": 109.63}, "sites": [["Na", "2a", 0, 0, 0], ["Na", "2a", 0, 0.3165, 0], ["Na", "2a", 0, 0.6645, 0], ["Na", "2b", 0, 0.1571, 0.5], ["Ni", "2b", 0, 0.8203, 0.5], ["Ru", "2b", 0, 0.4856, 0.5], ["O", "4c", 0.1977, 0.6563, 0.7046], ["O", "4c", 0.2436, 0.4711, 0.3053], ["O", "4c", 0.238, 0.3452, 0.7177]], "relaxed_in": "r²SCAN+U (U = 2.4 eV on Ni)", "starting_structure": "a calculated one from the Open Quantum Materials Database"}, "values": {"magnetic_order": "antiferromagnetic", "kind_of_order_is_decided_in_this_method": true, "net_moment_μB_per_formula_unit": 0.0, "site_moments_μB": {"Ni": [1.24, -1.24], "Ru": [1.46, -1.46], "O1": [0.16, -0.16], "O3": [0.23, -0.23]}, "list_of_orders": [{"order": "the ground state's order (spins opposed in all of the Ni–Ru pairs at 3.06 Å, none at 3.08 Å, all at 5.56 Å and all of the Ni–Ni pairs at 5.62 Å)", "energy_meV_per_magnetic_atom": -24}, {"order": "spins opposed in all of the Ni–Ru pairs at 3.06 Å, none at 3.08 Å, none at 5.56 Å and none of the Ni–Ni pairs at 5.62 Å", "energy_meV_per_magnetic_atom": -23}, {"order": "spins opposed in all of the Ni–Ru pairs at 3.06 Å, half at 3.08 Å, half at 5.56 Å and none of the Ni–Ni pairs at 5.62 Å", "energy_meV_per_magnetic_atom": -4.4}, {"order": "parallel spins", "energy_meV_per_magnetic_atom": 0}, {"order": "Ni opposed to Ru (spins opposed in all of the Ni–Ru pairs at 3.06 Å, all at 3.08 Å, all at 5.56 Å and none of the Ni–Ni pairs at 5.62 Å)", "energy_meV_per_magnetic_atom": 26}]}, "ground_state": {"method": "r²SCAN+U", "program": "dft", "energy_above_hull_meV_per_atom": 25}, "notes_on_the_results": {"notes": ["By their coarse meshes of k-points, the list's energies can be several meV off.", "Spins are opposed in all of the Ni–Ru pairs at 3.06 Å and in none at 3.08 Å.", "This is the lowest state found from 13 collinear starts. The list's distances and energies, per Ni or Ru atom, are from rougher runs with fewer k-points, on the structure relaxed from parallel spins. With the two compared states relaxed and with the full k-points, this state lies 25 meV per Ni or Ru atom below parallel spins. The list leaves out further states, from −4.0 up.", "The electrons with a U may settle in several states, and this is the lowest that a search found in this cell.", "The crystal has moments on Ru, which has no U, and in our tests on such compounds the gap in r²SCAN+U was typically a third of HSE06's.", "The ground state leaves out spin–orbit coupling, which is strong on Ru, and can change or remove the moments, and with them the order and any gap."]}}